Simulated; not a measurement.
{"formula": "Rb2AcScS4", "space_group": "P2/m", "property": "spin–orbit splittings at the band edges", "method": {"name": "r²SCAN with spin–orbit coupling", "program": "dft", "known_error": "In our tests on 11 semiconductors with no atom heavier than tellurium, r²SCAN's split-off energies were typically 5% under the measured ones (in Carrier and Wei, arXiv:cond-mat/0403409), while its gaps are usually too narrow, and its spin splittings have had only one test against measurement (Sakano et al., arXiv:1205.3005)."}, "notes": ["The bands, and so the gap, were made self-consistent with spin–orbit coupling, with no atom moved.", "The crystal has an inversion, which with time reversal keeps every level twofold, so no band's spins are split.", "The remaining notes are on the crystal's structure and ground state.", "The gap in r²SCAN+rVV10 is typically 20 to 30% too narrow, by our tests."], "structure": {"cell": {"a": 7.196, "b": 4.141, "c": 7.971, "beta": 107.31}, "sites": [["Rb", "1a", 0, 0, 0], ["Rb", "1e", 0.5, 0.5, 0], ["Sc", "1f", 0, 0.5, 0.5], ["Ac", "1g", 0.5, 0, 0.5], ["S", "2m", 0.2046, 0, 0.6888], ["S", "2n", 0.2343, 0.5, 0.3006]], "relaxed_in": "r²SCAN+rVV10", "starting_structure": "a calculated one from the Alexandria database"}, "values": {"r²SCAN_gap_without_the_coupling_eV": 2.37, "r²SCAN_gap_with_the_coupling_eV": 2.32, "valence_top_at": "Γ", "conduction_bottom_at": "Γ", "valence_spin_splitting_meV": 0, "valence_spin_splitting_coefficient_α_eV_Å": 0, "conduction_spin_splitting_meV": 0, "conduction_spin_splitting_coefficient_α_eV_Å": 0}, "ground_state": {"method": "r²SCAN+rVV10", "program": "dft", "energy_above_hull_meV_per_atom": 70, "magnetic_order": "none"}, "notes_on_the_results": {"notes": ["Without the coupling, the valence edge at Γ has three levels within 252 meV. With it, the second pair of levels there lies 192 meV lower than the first, and the third 302 meV lower. The closest fit to one threefold level has a split-off energy of 107 meV. That doesn't count as a value, since the fit misses one of the levels by 34 meV.", "Without the coupling, the conduction edge isn't a threefold level that lies clear of the other bands, so it gets no split-off energy."]}, "run_times": {"this_property": ["r²SCAN single point, 2 runs (8 atoms): 16 s (48 k-points) and 19 s (168 k-points) on 4 vCPUs (Intel Xeon).", "r²SCAN single point with band energies, 2 runs (8 atoms, 48 k-points): 12 s (bands at 10 k-points) and 39 s (bands at 96 k-points) on 4 vCPUs (Intel Xeon).", "r²SCAN+SOC single point with band energies (8 atoms, 48 k-points, with a search for the band edges over many further k-points): 2.0 min on 16 vCPUs (Intel Xeon).", "Together these used 38 vCPU-minutes."]}}